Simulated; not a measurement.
{"formula": "La2MgZn2", "space_group": "Cmmm", "property": "magnetic ordering temperature, exchange couplings and magnons", "method": {"name": "r²SCAN linear response, with a classical Monte Carlo", "program": "The DFT code and UppASD 6.0.2"}, "notes": ["The spins are turned slightly, with all the electrons free to relax, and the energy is mapped on E = −Σ J e·e over pairs of unit vectors, so a positive J favours parallel spins.", "The Curie–Weiss temperature is much rougher than an ordering temperature, and can have the wrong sign where couplings compete.", "A coupling's neighbours are the number of such pairs that an atom of its first site has, on average."], "caution": "Some of these results are doubtful; see the notes after them.", "structure": {"cell": {"a": 4.6, "b": 15.374, "c": 3.744}, "sites": [["La", "4i", 0, 0.1291, 0], ["Mg", "2c", 0.5, 0, 0.5], ["Zn", "4j", 0, 0.2962, 0.5]], "relaxed_in": "r²SCAN", "starting_structure": "a calculated one from the Alexandria database"}, "values": {"curie_temperature_K": 91, "mean_field_temperature_K": 146, "curie_weiss_temperature_K": 146, "model_keeps_the_order": true, "magnon_bandwidth_meV": 272, "mean_spins_with_what_they_induce_μB": {"La": 0.56}, "chief_couplings": [{"pair": "La–La", "distance_Å": 3.74, "neighbours": 2, "J_meV": 11.3}, {"pair": "La–La", "distance_Å": 3.97, "neighbours": 1, "J_meV": 6.4}, {"pair": "La–La", "distance_Å": 4.37, "neighbours": 2, "J_meV": 2.7}, {"pair": "La–La", "distance_Å": 5.46, "neighbours": 2, "J_meV": -1.7}, {"pair": "La–La", "distance_Å": 5.76, "neighbours": 4, "J_meV": 1.7}, {"pair": "La–La", "distance_Å": 6.08, "neighbours": 2, "J_meV": -2.1}]}, "ground_state": {"method": "r²SCAN", "program": "dft", "energy_above_hull_meV_per_atom": 33, "magnetic_order": "ferromagnetic"}, "notes_on_the_results": {"notes": ["No d or f shell in it has a moment of over 0.25 μB, so the model takes the atoms with the largest moments for its spins. Such moments needn't act as rigid spins, so its temperatures may be far off.", "In this calculation it is a metal. The moments on Mg (0.11 μB) and Zn (0.11 μB) count as induced, and not as spins. Induced moments are by Hirshfeld's partitioning.", "All of one atom's couplings add up to: La +37.8 meV. The model fades them out between 12 and 24 Å, and each sum is of the faded ones, though the chief couplings are given whole.", "In the model this order is stable against every small turn, so no spiral, canting or other order lies lower. But the DFT code, with all the couplings that its k-mesh gives and none faded out, warned that the order is unstable. So it is doubtful that the order holds, though the model keeps it.", "Moments this small change their size as they turn, which the model leaves out, so the temperatures may be wrong by a factor of two or more. Couplings that oppose this order cancel 33% of those that favour it. The Monte Carlo's figure is sensitive to errors in that share.", "The magnons are from linear spin-wave theory without anisotropy, and the stiffness D of ħω = Dq² is 262 meV Å², the geometric mean of three principal values that run from 200 to 400. That is an exchange stiffness A of 0.89 pJ/m. But the long waves depend too much on distant couplings for that to be given as a value. The higher magnons would be broadened by the electrons' spin flips. The model holds these small moments at a fixed size, so its magnons may be far off.", "The response is on a k-mesh of 768 points, with a smearing of 0.1 eV.", "A metal's distant couplings converge slowly. In our test on 142 metals of up to 16 atoms, by the force theorem, a k-mesh 1.5 times as fine, with the couplings faded out by 36 Å, changed the mean-field temperature by a median 1%. It changed those stiffnesses and magnon speeds that we would give as values by a median 3%, and one in ten by over 14%, and it reversed the order's stability against small turns in 9 of the metals.", "The remaining notes are on the crystal's structure and ground state.", "DFT often gives a metal weak moments that the real one lacks, so this one's may not be real."]}, "run_times": {"this_property": ["r²SCAN single point (5 atoms, 120 k-points, spin-polarised, light settings): 10 s on 4 vCPUs (AMD EPYC).", "r²SCAN single point with exchange couplings (5 atoms, 768 k-points, spin-polarised): 7.5 min on 8 vCPUs (Intel Xeon).", "UppASD, classical Heisenberg Monte Carlo temperature scan with the model's ground state and spin waves (2 spins and 877 couplings per cell, supercells of some thousands of spins): 6.3 min on 2 vCPUs (Intel Xeon).", "Together these used 73 vCPU-minutes."]}}